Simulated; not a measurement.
{"formula": "CaSn4Se5", "space_group": "Immm", "property": "barrier to an ion's migration", "of": {"ion": "Ca", "charge": 2, "mechanism": "vacancy", "path": "the easiest"}, "method": {"name": "r²SCAN+rVV10 in a supercell, on paths from nudged elastic bands in the learned potential PET-MAD", "program": "The DFT code, with UPET 0.3.1 and ASE 3.30 for the paths", "known_error": "For doubly charged ions in crystals without moments we have compared only four barriers with measurements, which plain r²SCAN missed by 0.1 to 0.3 eV, three of them too low."}, "notes": ["The barrier is the least energy, above the lowest form of one isolated vacancy, at which the hops that were found join into an endless path. The energy to make the vacancy, its binding to other defects, and zero-point motion are left out.", "The potential's own values and the size corrections come from structures that the learned potential PET-MAD relaxed and DFT didn't. The potential was trained on r²SCAN, and has no notion of charge.", "Each energy has its own size correction, for the strain between the defect and its periodic copies, which the potential finds in a cell of 320 atoms. By a sum over point charges, the charge's interaction with its copies makes the barrier too high by about 0.8 eV divided by the static permittivity, which wasn't calculated.", "The search follows a limited number of forms and hops, and can miss a lower path.", "Fixed settings of the search for hops, unless a run says otherwise: BFGS relaxes the defect's forms to 0.015 eV/Å or for 150 steps, whichever comes first. A band starts with 5 to 9 images between its ends, and has springs of 1 eV/Å² and the improved tangent. FIRE moves it to 0.3 eV/Å or for 25 steps, and then, with its top image climbing and looser limits for the others, to 0.04 eV/Å or for 80 steps. A band that passes a resting place is split there. A top image that hasn't settled is then moved on its own, by BFGS. A hop is given up if its ends relax to other places, if over 0.12 eV/Å is left on its top image, or if an atom jumps over 2.2 Å between images. In a larger cell BFGS relaxes each form and saddle to 0.01 eV/Å or for 110 steps, with a saddle kept from moving along its band. Any band still running 120 minutes into the search is stopped, and so is any relaxation at 180 minutes.", "Fixed settings of DFT's correction of a hop: it takes up to 10 quasi-Newton steps, which start from the potential's force constants and move no atom over 0.2 Å. They end once the next is predicted to change the energy by under 0.02 eV, or 0.06 after the last that is allowed, and that change is added. A saddle whose first forces reach 0.15 eV/Å (rms) is also tested by a step off it.", "The values leave out spin–orbit coupling.", "The remaining notes are on the crystal's structure and ground state.", "The ground state's two gaps alone don't show whether spin–orbit coupling has inverted the bands."], "caution": "Some of these results are doubtful; see the notes after them.", "values": {"barrier_eV": 1.2, "path_crosses_the_crystal": "along a", "hops_calculated_in_DFT": [{"between": "two Ca sites", "length_Å": 4.23, "direction": "along a", "saddle_above_the_lowest_form_eV": 1.2}], "neighbours_of_the_moving_ion": {"at_the_limiting_saddle": "3 Se at 2.74 to 2.80 Å and 2 Sn at 3.28 Å", "nearest_other_atom_there": "Se at 3.34 Å", "nearest_Se_there_had_they_not_moved": "2.35 to 2.56 Å", "nearest_Se_when_it_is_on_its_lattice_site": "6 at 2.97 Å"}, "size_correction_in_the_barrier_eV": -0.03, "by_the_learned_potential_alone": {"barrier_eV": 1.15, "energies_along_the_limiting_hop_without_size_correction_eV": [0.0, 0.2, 0.74, 1.11, 1.18, 1.13, 1.18, 1.12, 0.76, 0.21, 0.0], "limiting_hop_bows_by_Å": 1.1}}, "structure": {"cell": {"a": 4.233, "b": 5.978, "c": 21.229}, "sites": [["Ca", "2a", 0, 0, 0], ["Sn", "4i", 0, 0, 0.2007], ["Sn", "4i", 0, 0, 0.4007], ["Se", "2d", 0.5, 0, 0.5], ["Se", "4j", 0.5, 0, 0.0977], ["Se", "4j", 0.5, 0, 0.2997]], "relaxed_in": "r²SCAN+rVV10", "starting_structure": "a calculated one from the Alexandria database"}, "ground_state": {"method": "r²SCAN+rVV10", "program": "dft", "energy_above_hull_meV_per_atom": 51, "magnetic_order": "none"}, "notes_on_the_results": {"notes": ["The supercell has 80 atoms and repeats every 10.4 Å, with the crystal's lattice held. The vacancy is made by removing Ca²⁺, against a uniform background charge, so no polaron goes with it. The crystal's gap is too narrow to tell whether the vacancy keeps that charge, or passes some of it to the bands.", "In PET-MAD the perfect supercell is slightly unstable: relaxed from small random shifts, its atoms end up to 0.17 Å from their sites, and its energy falls by 1.2 meV per atom, or 0.09 eV in all. The hops are those of the distorted supercell, with one of each kind standing for the rest.", "In the potential, and before any correction for the cell's size, the limiting hop has a resting place on the way, 0.05 eV below the saddle.", "On the potential's vacancy and saddle, r²SCAN+rVV10 found forces of 0.08 eV/Å (rms). Relaxing them in r²SCAN+rVV10 moved atoms by up to 0.12 Å. That took 2 steps for the vacancy and 4 steps for the saddle.", "By the potential alone, on structures that it relaxed and with its size corrections, joining hops into one network in the ab plane takes 2.2 eV more than its own easiest path. The search tries no hop longer than 6.3 Å, and that network's highest hop is nearly that long, so it may have missed a lower path. As the potential relaxes it, the path of that network's highest hop bows 2.0 Å, so there may be other ways between its ends, which weren't followed.", "No barrier is given for all three directions, since Ca's sites don't join up in all three directions by hops of up to 6.3 Å, the longest that the search follows.", "In the supercell the potential has 1.18 eV for the saddle that limits its own easiest path, and on the same structures, with no atom moved, a second potential, PET-OMat, has 1.19 eV.", "The remaining notes are on the crystal's structure and ground state.", "In r²SCAN+rVV10, a gap as narrow as this crystal's is often half the real one, or less."]}, "run_times": {"this_property": ["The learned potential PET-MAD, relaxations and nudged elastic bands for a vacancy's hops (79 atoms, at least 2 paths, minima and saddles relaxed again with 319 atoms): 4.0 min on 16 vCPUs (AMD EPYC).", "The learned potential PET-MAD, finite-difference Hessian to precondition DFT's steps, 2 runs (79 atoms): 70 to 73 s each on 4 vCPUs (AMD EPYC).", "r²SCAN+rVV10 single point, 8 runs (79 atoms, 3 k-points, charged cell): 56 s to 3.0 min each on 16 vCPUs, summing to 14 min.", "Together these used 5.0 vCPU-hours."]}}